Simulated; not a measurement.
{"formula": "Li4GeSiO6", "space_group": "C2", "property": "refractive index and optical absorption", "method": {"name": "r²SCAN by independent particles, moved to HSE06's gap, without excitons, local fields, phonons or spin–orbit coupling", "program": "dft", "known_error": "In our tests on 54 crystals with direct gaps over 1.2 eV, it missed the refractive index measured below the gap by 3% on average, while Abbe numbers were about a quarter too high, and absorption near the edge was often only half the measured."}, "notes": ["The onsets share the error of HSE06's gap. In our tests on 19 crystals other than halides to which it gave over 6 eV, HSE06 missed the measured gap, mostly an edge of absorption, by 0.65 eV on average, and was usually too narrow.", "Coordinates of k are in the reciprocal axes of the conventional cell.", "The remaining notes are on the crystal's structure and ground state.", "The gap in r²SCAN is typically 20 to 30% too narrow, by our tests."], "values": {"refractive_index_at_long_wavelengths": 1.73, "electronic_permittivity": 3.0, "refractive_index_at_589_nm": 1.75, "refractive_index_at_589_nm_by_polarisation": {"perpendicular to the ab plane": 1.72, "along b": 1.76, "along a": 1.76}, "birefringence_at_long_wavelengths": 0.037, "birefringence_at_589_nm": 0.039, "abbe_number": 76, "onset_of_direct_absorption_at_1_per_μm_eV": 7.47, "onset_above_band_gap_eV": 0.26, "onset_of_direct_absorption_at_10_per_μm_eV": 7.73, "direct_absorption_at_589_nm_per_μm": 0, "efficiency_of_an_ideal_solar_cell_0.5_μm_thick_by_direct_absorption_percent": 0.0}, "structure": {"cell": {"a": 4.838, "b": 8.37, "c": 4.983, "beta": 109.18}, "sites": [["Li", "2a", 0, 0, 0], ["Li", "2a", 0, 0.3201, 0], ["Li", "2a", 0, 0.6677, 0], ["Li", "2b", 0, 0.1609, 0.5], ["Ge", "2b", 0, 0.4939, 0.5], ["Si", "2b", 0, 0.8287, 0.5], ["O", "4c", 0.2089, 0.668, 0.7189], ["O", "4c", 0.2338, 0.8395, 0.2844], ["O", "4c", 0.2451, 0.9754, 0.7176]], "relaxed_in": "r²SCAN", "starting_structure": "a calculated one from the Open Quantum Materials Database"}, "ground_state": {"method": "r²SCAN", "program": "dft", "energy_above_hull_meV_per_atom": 43, "magnetic_order": "none"}, "notes_on_the_results": {"notes": ["Every transition is moved up by 1.14 eV, which makes the least direct gap 7.45 eV, as in HSE06. The band gap in HSE06 is 7.21 eV, and without phonons nothing is absorbed between the two.", "The transition across r²SCAN's least direct gap, at a point near k = (0.06, 0, −0.03), is allowed: its Kane energy 2|p|²/m is 1.19 eV, as a mean over polarisations. Another strong transition lies only 0.09 eV higher, and isn't counted.", "The polarisations' onsets lie close together: their spread, from where one reaches 1 per μm to where all do, is 0.07 eV.", "Up to 14 eV, the mean ε₂, smoothed by 0.1 eV, has peaks of 2.0 at 8.6 eV, 1.3 at 9.8 eV, 4.0 at 11.1 eV and 4.3 at 12.0 eV."]}, "run_times": {"this_property": ["HSE06 single point with band energies (12 atoms, 63 k-points, bands at 8 k-points): 13 s on 16 vCPUs (Intel Xeon).", "r²SCAN single point with independent-particle optics (12 atoms, 192 k-points, 96-point k-mesh for the optics, 61 bands, k·p interpolation between the k-points): 29 s on 4 vCPUs (Intel Xeon).", "r²SCAN single point with independent-particle optics (12 atoms, 192 k-points, 1 k-point for the optics, 20 empty bands): 17 s on 4 vCPUs (Intel Xeon).", "Together these used 6.5 vCPU-minutes."]}}